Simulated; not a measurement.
{"formula": "YTi2Fe9", "space_group": "R-3m", "property": "magnetic moments under pressure", "method": {"name": "r²SCAN, from cells of slightly less and more volume with the shape and atoms relaxed, at 0 K", "program": "dft", "known_error": "In our tests of r²SCAN on three strongly magnetic metals, the net moment's fall with pressure was within 12% of the measured one in two of them, but three times too small in YFe₂, and in 29 crystals whose d ln m/d ln V was 1 or more, another meta-GGA found no magnetic order in half, and typically differed by a factor of two in the rest."}, "notes": ["The remaining notes are on the crystal's structure and ground state.", "r²SCAN puts the magnetic metals Cr, Fe and Co too low in energy beside many of their compounds, so one that has been made can seem unstable, most of all where that element is among its competing phases.", "r²SCAN can give a metal moments that are too large, or that the real one lacks, and can choose the wrong order."], "values": {"log_moment_slope_with_log_volume": 0.82, "hydrostatic_bulk_modulus_GPa": 142}, "structure": {"cell": {"a": 4.941, "c": 23.7}, "sites": [["Y", "3a", 0, 0, 0], ["Ti", "6c", 0, 0, 0.1448], ["Fe", "3b", 0, 0, 0.5], ["Fe", "6c", 0, 0, 0.3331], ["Fe", "18h", 0.1653, 0.8347, 0.2475]], "relaxed_in": "r²SCAN", "starting_structure": "a calculated one from the Alexandria database"}, "ground_state": {"method": "r²SCAN", "program": "dft", "energy_above_hull_meV_per_atom": 4, "magnetic_order": "ferrimagnetic"}, "notes_on_the_results": {"notes": ["With 2% less and more volume (steps of 0.02 in ln V), and the shape and atoms relaxed, in the same magnetic order, the pressure changes by +2.97 and −2.70 GPa, which is a bulk modulus of 142 GPa. Each 1% of volume changes a by 0.35% and c by 0.29%.", "The integral of the spin density's size, which is 2.42 μB per atom, changes by −1.64% when squeezed and by +1.63% when stretched, so d ln m/d ln V is 0.82. The net moment changes by −0.105 and +0.111 μB per formula unit."]}, "run_times": {"this_property": ["r²SCAN relaxation in a fixed cell, 5 runs (12 atoms, 500 k-points, spin-polarised): from 15 s (2 steps) to 21 s (3 steps) on 16 vCPUs (AMD EPYC), summing to 88 s."]}}